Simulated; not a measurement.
{"formula": "Y2Pd9Zn", "space_group": "P4/mmm", "property": "orbital make-up of the electronic states", "method": {"name": "r²SCAN, with Löwdin's projections of the states", "program": "our DFT code", "known_error": "In our tests on 61 crystals, our DFT code and VASP agreed within 0.05 eV on a centre and 1 point on a share nine times in ten, but another choice of orbitals often changes a share by 10 to 60% of itself, and typically moves a centre by 0.1 eV, or by 0.3 for an early metal's d and 0.7 for a metal's p."}, "notes": ["Our DFT code projects the states on free atoms' orbitals, made orthogonal by Löwdin's method, and our own script averages over energy, so counts and shares are approximate.", "A shell's centre is the mean energy of the middle 80% of its filled states, over all its element's atoms, and its marks are the means around their 10% and 90% points. Its count includes its share of the bonds, so a formally empty shell has one too.", "In our tests against measurement (in arXiv:1505.05245 and arXiv:2007.11150), r²SCAN put the d states of Zn and Cd 1.6 to 3.2 eV too high.", "Energies are from the Fermi level, and states are counted down to −12 eV, or −17 for Y 4d and Zn 3d. A shell may have gaps between its marks, so its centre is a mean and needn't be a level. Weight in a distant band can pull a mark far out, and the centre too.", "Densities of states are of both spins, and are converged to about 5%, except beside narrow peaks and in dips. Those at the Fermi level are averaged over about 0.1 eV, so beside a steep edge they take in its tail.", "The rest of the states lies in shells that aren't named, such as most elements' outer s, or in no orbital, as between the atoms. Most metals' empty p shells aren't projected on, so their neighbours' counts and shares take in part of that weight.", "The d shell of Y is wide enough to take in part of the neighbours' states, so its weight in the filled states and at the Fermi level can be too high."], "values": {"filled_shells": {"Y 4d": {"electrons_per_atom": 2.0, "centre_eV": -2.73, "lower_mark_eV": -4.4, "upper_mark_eV": -0.5}, "Pd 4d": {"electrons_per_atom": 9.4, "centre_eV": -2.53, "lower_mark_eV": -4.1, "upper_mark_eV": -0.8}, "Zn 3d": {"electrons_per_atom": 10.0, "centre_eV": -6.8, "lower_mark_eV": -6.9, "upper_mark_eV": -6.3}}, "states_at_the_fermi_level_per_eV_per_atom": 0.76, "mean_states_per_eV_per_atom_in_ranges_from_the_fermi_level": {"−1.5 to 0 eV": 1.21, "−0.3 to 0 eV": 0.98, "0 to 0.3 eV": 0.4, "0 to 1.5 eV": 0.21}, "shares_at_the_fermi_level_percent": {"Pd 4d": 72, "Y 4d": 10, "the rest": 18}, "states_at_the_fermi_level_per_eV_per_atom_of_its_element": {"Y 4d": 0.44, "Pd 4d": 0.73, "Zn 3d": 0.014}}, "structure": {"cell": {"a": 4.064, "c": 11.856}, "sites": [["Y", "2g", 0, 0, 0.3241], ["Pd", "1c", 0.5, 0.5, 0], ["Pd", "2e", 0, 0.5, 0.5], ["Pd", "2h", 0.5, 0.5, 0.3279], ["Pd", "4i", 0, 0.5, 0.1516], ["Zn", "1a", 0, 0, 0]], "relaxed_in": "r²SCAN", "starting_structure": "a calculated one from the Alexandria database"}, "ground_state": {"method": "r²SCAN", "program": "our DFT code", "energy_above_hull_meV_per_atom": 27, "magnetic_order": "none"}, "notes_on_the_results": {"notes": ["Within 1.5 eV of the Fermi level the density of states, per eV and atom and averaged over about 0.1 eV, is highest (2.25) at the lower end of that range. Within 1.5 eV of the Fermi level it is lowest (0.085) at +1.40 eV."]}, "run_times": {"this_property": ["Our DFT code, r²SCAN single point with density of states (12 atoms, 243 k-points, 1,536-point k-mesh for the density of states): 35 s on 16 vCPUs (Intel Xeon)."]}}